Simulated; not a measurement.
{"formula": "NaHgMnCl5", "space_group": "C2/c", "property": "magnetic ordering temperature, exchange couplings and magnons", "method": {"name": "r²SCAN+U+rVV10 (U = 1.7 eV on Mn) fit to collinear orders' energies, with a classical Monte Carlo", "program": "The DFT code and UppASD 6.0.2", "known_error": "On oxides and fluorides with a U it was mostly too low, and came within a quarter of the measured ordering temperature for 7 of 9 in our first test but only 1 of 11 in a second, where it gave 0.1 to 2 times the measured one, and it was far too high for a ferromagnetic iodide."}, "notes": ["The couplings are from the energies of collinear orders, with the relaxed crystal held. 16 runs were made, in cells of up to 32 atoms. The k-meshes have 12 to 24 points.", "The magnons are from linear spin-wave theory without anisotropy.", "The Curie–Weiss temperature is much rougher than an ordering temperature, and can have the wrong sign where couplings compete.", "A coupling's neighbours are the number of such pairs that an atom of its first site has, on average.", "With the same couplings, quantum spins S would have mean-field and Curie–Weiss temperatures (S + 1)/S times as large as these classical ones.", "With a U the couplings and magnons may still be too strong. Classical spins order too low, which can hide that in the temperature.", "The values leave out spin–orbit coupling.", "The remaining notes are on the crystal's structure and ground state.", "In our tests on five chlorides and bromides, the gap in r²SCAN with a U was up to 1.5 eV too narrow.", "r²SCAN+U+rVV10 can choose the wrong magnetic order, or give one to a crystal that really has none."], "caution": "Some of these results are doubtful; see the notes after them.", "values": {"neel_temperature_K": 4.8, "mean_field_temperature_K": 6.7, "curie_weiss_temperature_K": -6.7, "model_keeps_the_order": true, "magnon_bandwidth_meV": 0.81, "fastest_magnon_speed_km_per_s": 0.51, "slowest_magnon_speed_km_per_s": 0.18, "mean_spins_with_what_they_induce_μB": {"Mn": 5.0}, "chief_couplings": [{"pair": "Mn–Mn", "distance_Å": 5.17, "neighbours": 2, "spins": "opposed", "J_meV": -0.18}, {"pair": "Mn–Mn", "distance_Å": 6.24, "neighbours": 2, "spins": "parallel", "J_meV": -0.03}, {"pair": "Mn–Mn", "distance_Å": 7.15, "neighbours": 4, "spins": "opposed", "J_meV": -0.31}, {"pair": "Mn–Mn", "distance_Å": 7.42, "neighbours": 2, "spins": "opposed", "J_meV": -0.07}, {"pair": "Mn–Mn", "distance_Å": 8.55, "neighbours": 2, "spins": "parallel", "J_meV": 0.07}, {"pair": "Mn–Mn", "distance_Å": 9.09, "neighbours": 2, "spins": "parallel", "J_meV": -0.04}]}, "structure": {"cell": {"a": 8.479, "b": 11.522, "c": 9.094, "beta": 111.54}, "sites": [["Na", "4e", 0, 0.3613, 0.25], ["Hg", "4a", 0, 0, 0], ["Mn", "4e", 0, 0.6856, 0.25], ["Cl", "4e", 0, 0.1024, 0.25], ["Cl", "8f", 0.1558, 0.1972, 0.64], ["Cl", "8f", 0.1679, 0.4389, 0.9542]], "relaxed_in": "r²SCAN+U+rVV10 (U = 1.7 eV on Mn)", "starting_structure": "a calculated one from the Alexandria database"}, "ground_state": {"method": "r²SCAN+U+rVV10", "program": "dft", "energy_above_hull_meV_per_atom": 80, "magnetic_order": "antiferromagnetic"}, "notes_on_the_results": {"notes": ["They are fitted to E = −Σ J e·e over pairs of unit vectors, so a positive J favours parallel spins. There are 7 couplings, out to 9.1 Å, which take in those of longer bonds. Of the couplings, 1 is too small to tell from none, and taken as none. The fit has no separate term for one bond within that reach, at 9.09 Å, so its coupling is either missing or taken in by others. The fit misses the energies by 0.04 meV per spin, where those energies span 1.8 meV per spin. So large a misfit could hide weak couplings that matter, so the results are rough.", "All of one atom's couplings add up to: Mn +1.74 meV. In such a sum each counts as positive where it favours this order. In the model, parallel spins lie 1.7 meV per spin above this order, with the structure held.", "In the model this order is stable against every small turn, so no spiral, canting or other order lies lower."]}, "run_times": {"this_property": ["r²SCAN+U+rVV10 single point, 14 runs (32 atoms, spin-polarised): from 15 s to 26 s (both of those: 18 k-points) on 16 vCPUs (Intel Xeon), summing to 4.9 min.", "r²SCAN+U+rVV10 single point, 2 runs (16 atoms, 24 k-points, spin-polarised): 27 to 40 s each on 4 vCPUs (Intel Xeon).", "UppASD, classical Heisenberg Monte Carlo temperature scan with the model's ground state and spin waves (4 spins and 28 couplings per cell, supercells of some thousands of spins): 13 s on 16 vCPUs (Intel Xeon).", "Together these used 87 vCPU-minutes."]}}